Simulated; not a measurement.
{"formula": "InAlSb2", "space_group": "I-42d", "property": "phonon spectrum", "method": {"name": "harmonic phonons by finite displacements in r²SCAN+rVV10", "program": "The DFT code for the forces and phonopy 4.13 for the interpolation, with our own scripts for the force constants and sums", "known_error": "In our tests of r²SCAN on insulators without moments, the highest optical frequency at Γ, without any longitudinal shift, was typically 1.3% from the measured one (91 crystals) and the entropy at 298 K 1.2% (62), with nine in ten within about 6 and 4%, but one soft polar mode was 30% too low."}, "notes": ["The force constants are from frozen waves at 4 distinct wavevectors, on a superlattice that is at least 12 Å across.", "The LO–TO splitting is from Born charges and ε∞ found by perturbation theory with r²SCAN.", "The optical frequencies at Γ are without the shift of the longitudinal modes.", "The sums over the modes are given whether or not the crystal survives to each temperature, and leave out anharmonicity and thermal expansion.", "An instability between the calculated wavevectors could be missed, as could a weak one to a uniform strain.", "The Debye temperature is that of a Debye spectrum with the same mean frequency, and can lie far from the usual one, which rests on the sound waves.", "The dispersion's lines are in the reciprocal axes of the conventional cell, and run from Γ up to the wave that doubles the primitive cell. A point with * is interpolated, which is least sure for the lowest branches, and can make a real mode imaginary. At ζ = 0 the longitudinal modes have their shift for that direction.", "Wavevectors q are in the reciprocal axes of the conventional cell.", "The values leave out spin–orbit coupling.", "The remaining notes are on the crystal's structure and ground state.", "Without spin–orbit coupling, a narrow gap in r²SCAN+rVV10 of a compound of Sb, Te, Hg or Tl can be too wide as well as too narrow.", "With spin–orbit coupling a gap in r²SCAN+rVV10 is usually too narrow, so it needn't be nearer the real one than the gap without."], "values": {"has_imaginary_modes": false, "highest_frequency_cm-1": 320, "optical_frequencies_at_gamma_cm-1": [48, 48, 68, 71, 82, 82, 136, 136, 153, 162, 162, 173, 175, 175, 177, 291, 291, 306, 306, 311, 318], "highest_longitudinal_frequency_at_gamma_cm-1": 320, "frequencies_at_zone_boundary_cm-1": {"q = (1/2, 1/2, 0)": [38, 38, 40, 40, 52, 52, 76, 76, 119, 119, 144, 144, 170, 170, 172, 172, 177, 177, 299, 299, 306, 306, 317, 317], "q = (0, 0, 1)": [40, 40, 48, 48, 50, 50, 64, 64, 101, 101, 150, 150, 171, 171, 174, 174, 177, 177, 293, 293, 314, 314, 319, 319], "q = (1/2, 0, 1/2)": [45, 50, 53, 58, 60, 67, 80, 81, 101, 107, 128, 137, 161, 166, 174, 177, 179, 179, 293, 301, 302, 304, 305, 313]}, "dispersion_cm-1": {"(ζ, 0, 0)": {"ζ = 0": [0, 0, 0, 48, 48, 68, 71, 82, 82, 136, 136, 153, 162, 164, 173, 175, 177, 178, 291, 291, 306, 311, 315, 318], "ζ = 1/4*": [27, 33, 47, 52, 57, 65, 67, 82, 84, 130, 131, 146, 164, 165, 172, 175, 178, 179, 292, 294, 305, 308, 310, 315], "ζ = 1/2*": [43, 50, 52, 54, 68, 68, 77, 80, 96, 118, 120, 138, 161, 167, 174, 178, 178, 179, 293, 301, 302, 303, 305, 313], "ζ = 3/4*": [45, 47, 51, 52, 57, 61, 67, 71, 105, 106, 134, 143, 166, 172, 175, 177, 177, 177, 293, 297, 308, 312, 312, 314], "ζ = 1": [40, 40, 48, 48, 50, 50, 64, 64, 101, 101, 150, 150, 171, 171, 174, 174, 177, 177, 293, 293, 314, 314, 319, 319]}, "(ζ, ζ, 0)": {"ζ = 0": [0, 0, 0, 48, 48, 68, 71, 82, 82, 136, 136, 153, 162, 164, 173, 175, 177, 178, 291, 291, 306, 311, 315, 318], "ζ = 1/8*": [17, 22, 36, 49, 55, 65, 68, 82, 83, 133, 134, 149, 164, 165, 171, 175, 176, 181, 292, 292, 306, 309, 314, 315], "ζ = 1/4*": [32, 43, 47, 53, 61, 64, 66, 80, 83, 132, 135, 142, 166, 168, 170, 174, 178, 180, 293, 296, 308, 308, 310, 311], "ζ = 3/8*": [40, 41, 46, 49, 51, 57, 67, 81, 100, 132, 139, 141, 166, 170, 171, 175, 176, 178, 295, 301, 304, 308, 313, 314], "ζ = 1/2": [38, 38, 40, 40, 52, 52, 76, 76, 119, 119, 144, 144, 170, 170, 172, 172, 177, 177, 299, 299, 306, 306, 317, 317]}, "(0, 0, ζ)": {"ζ = 0": [0, 0, 0, 48, 48, 68, 72, 82, 82, 136, 136, 153, 162, 162, 173, 175, 175, 182, 291, 291, 306, 306, 318, 320], "ζ = 1/4*": [13, 13, 26, 49, 49, 65, 70, 79, 79, 138, 138, 148, 164, 164, 175, 175, 175, 181, 291, 291, 307, 307, 318, 320], "ζ = 1/2*": [26, 26, 48, 49, 49, 58, 68, 72, 72, 136, 142, 144, 167, 167, 175, 175, 176, 180, 292, 292, 310, 310, 318, 320], "ζ = 3/4*": [37, 37, 48, 48, 52, 53, 66, 66, 81, 120, 148, 149, 170, 170, 174, 174, 176, 178, 293, 293, 313, 313, 318, 319], "ζ = 1": [40, 40, 48, 48, 50, 50, 64, 64, 101, 101, 150, 150, 171, 171, 174, 174, 177, 177, 293, 293, 314, 314, 319, 319]}}, "density_of_states": {"bin_width_cm-1": 20, "percent_of_modes": [0, 3, 17, 12, 3, 3, 10, 2, 25, 0, 0, 0, 0, 0, 7, 18]}, "mean_frequency_cm-1": 159, "mean_frequency_by_element_cm-1": {"In": 116, "Al": 275, "Sb": 122}, "debye_temperature_of_the_mean_frequency_K": 304, "widest_gap_cm-1": 109, "branch_groups": [{"branches": 12, "range_cm-1": [0, 153], "kinetic_energy_percent": {"Sb": 68, "In": 25}}, {"branches": 6, "range_cm-1": [161, 182], "kinetic_energy_percent": {"Sb": 50, "In": 49}}, {"branches": 6, "range_cm-1": [291, 320], "kinetic_energy_percent": {"Al": 87, "Sb": 13}}], "zero_point_energy_meV_per_atom": 29.5, "vibrational_free_energy_meV_per_atom": {"50 K": 28, "100 K": 23, "200 K": -1, "298 K": -35, "600 K": -183, "1000 K": -438}, "vibrational_entropy_J_per_K_mol_atoms": {"50 K": 6.4, "100 K": 15.4, "200 K": 28.8, "298 K": 37.9, "600 K": 54.7, "1000 K": 67.3}, "isochoric_heat_capacity_J_per_K_mol_atoms": {"50 K": 9.5, "100 K": 16.4, "200 K": 21.8, "298 K": 23.4, "600 K": 24.5, "1000 K": 24.8}, "isochoric_specific_heat_at_298_K_J_per_g_K": 0.243, "mean_on_site_force_constant_N_per_m": {"In": 115, "Al": 130, "Sb": 140}, "rms_displacement_along_one_axis_at_298_K_Å": {"In": 0.119, "Al": 0.111, "Sb": 0.107}, "rms_displacement_along_one_axis_at_0_K_Å": {"In": 0.043, "Al": 0.055, "Sb": 0.04}, "rms_displacement_by_axis_at_298_K_Å": {"In": {"c": 0.12, "perpendicular to c": 0.118}, "Al": {"c": 0.109, "perpendicular to c": 0.112}, "Sb": {"c": 0.106, "perpendicular to c": 0.107}}}, "structure": {"cell": {"a": 6.335, "c": 12.634}, "sites": [["In", "4a", 0, 0, 0], ["Al", "4b", 0, 0, 0.5], ["Sb", "8d", 0.271, 0.25, 0.125]], "relaxed_in": "r²SCAN+rVV10", "starting_structure": "a calculated one from the Alexandria database"}, "ground_state": {"method": "r²SCAN+rVV10", "program": "dft", "energy_above_hull_meV_per_atom": 0, "magnetic_order": "none"}, "notes_on_the_results": {"notes": ["The zone's boundary is listed only where a wave doubles the cell. The softest mode there has 53% of its kinetic energy on Sb and 44% on In. In moves furthest."]}, "run_times": {"this_property": ["r²SCAN+rVV10 single point (8 atoms, 128 k-points): 13 s on 4 vCPUs (AMD EPYC).", "r²SCAN+rVV10 single point, 31 runs: from 8 s (8 atoms, 128 k-points) to 25 s (16 atoms, 64 k-points) on 16 vCPUs (AMD EPYC), summing to 7.4 min.", "r²SCAN DFPT permittivity and Born charges with their ground state (8 atoms, 5×5×5 k-mesh, further k-points of its own for the field's response): 32 s on 16 vCPUs (AMD EPYC).", "phonopy, phonon spectrum and thermal properties from given force constants (8 atoms): 2 s on 4 vCPUs (AMD EPYC).", "phonopy, phonon density of states from given force constants (8 atoms): 1 s on 4 vCPUs (Intel Xeon).", "phonopy, phonon dispersion from given force constants (8 atoms): 1 s on 4 vCPUs (Intel Xeon).", "Together these used 2.1 vCPU-hours."]}}